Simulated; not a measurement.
{"formula": "Cs2MgBr4", "space_group": "I4/mmm", "property": "spin–orbit splittings at the band edges", "method": {"name": "r²SCAN with spin–orbit coupling", "program": "dft", "known_error": "In our tests on 11 semiconductors with no atom heavier than tellurium, r²SCAN's split-off energies were typically 5% under the measured ones (in Carrier and Wei, arXiv:cond-mat/0403409), while its gaps are usually too narrow, and its spin splittings have had only one test against measurement (Sakano et al., arXiv:1205.3005)."}, "notes": ["The bands, and so the gap, were made self-consistent with spin–orbit coupling, with no atom moved.", "The crystal has an inversion, which with time reversal keeps every level twofold, so no band's spins are split.", "Coordinates of k are in the reciprocal axes of the conventional cell.", "The remaining notes are on the crystal's structure and ground state.", "The gap of a halide in r²SCAN+rVV10 is typically 25 to 35% too narrow, by our tests."], "structure": {"cell": {"a": 5.348, "c": 17.565}, "sites": [["Cs", "4e", 0, 0, 0.3566], ["Mg", "2a", 0, 0, 0], ["Br", "4c", 0, 0.5, 0], ["Br", "4e", 0, 0, 0.1523]], "relaxed_in": "r²SCAN+rVV10", "starting_structure": "a calculated one, made by putting other elements into a structure from the Materials Project or the Crystallography Open Database and relaxing it with the learned potential PET-OMat"}, "values": {"r²SCAN_gap_without_the_coupling_eV": 4.58, "r²SCAN_gap_with_the_coupling_eV": 4.51, "valence_top_at": "zone-boundary point k = (0.5, 0.5, 0)", "conduction_bottom_at": "Γ", "valence_split_off_energy_eV": 0.26, "valence_spin_splitting_meV": 0, "valence_spin_splitting_coefficient_α_eV_Å": 0, "conduction_spin_splitting_meV": 0, "conduction_spin_splitting_coefficient_α_eV_Å": 0}, "ground_state": {"method": "r²SCAN+rVV10", "program": "dft", "energy_above_hull_meV_per_atom": 14, "magnetic_order": "none"}, "notes_on_the_results": {"notes": ["Without the coupling, the valence edge at the zone-boundary point k = (0.5, 0.5, 0) has three levels within 210 meV. With it, the second pair of levels there lies 85 meV lower than the first, and the third 351 meV lower. That fits one threefold level which the crystal field has split, with a split-off energy of 255 meV, though the levels' orbitals weren't examined.", "Without the coupling, the conduction edge isn't a threefold level that lies clear of the other bands, so it gets no split-off energy."]}, "run_times": {"this_property": ["r²SCAN single point, 2 runs (7 atoms): 5 s (36 k-points) and 7 s (147 k-points) on 4 vCPUs (Intel Xeon).", "r²SCAN single point with band energies, 2 runs (7 atoms, 36 k-points): 4 s (bands at 20 k-points) and 10 s (bands at 50 k-points) on 4 vCPUs (Intel Xeon).", "r²SCAN+SOC single point with band energies (7 atoms, 36 k-points, with a search for the band edges over many further k-points): 6 s on 16 vCPUs (Intel Xeon).", "Together these used 3.3 vCPU-minutes."]}}